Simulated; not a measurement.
{"formula": "Bi12TiO20", "space_group": "I23", "property": "point defect", "of": {"defect": "F on O's site", "site": ["O", "8c", 0.1932, 0.1932, 0.1932]}, "method": {"name": "HSE06 supercell at one k-point, with the atoms held where r²SCAN left them after a search in PBEsol, and corrected for its size", "program": "VASP 6.6.1, with our DFT code for the band gap and the permittivities, and pydefect 0.10.1 for the correction", "known_error": "Twenty donors' levels were 0.13 eV from measured ones on average, but the eight deeper than 0.1 eV were 0.3 off and the worst 1.2."}, "notes": ["Charges from +1 to −1 were calculated, in a supercell of 66 atoms whose images lie 10.2 Å apart. There, at one mean-value k-point, away from Γ, VASP relaxed 13 defect structures with PBEsol, and then, with r²SCAN, the best at each charge that the defect held. A relaxation stops, often at its first step in the second functional, once it is predicted to gain under 4 meV more in the first or 8 meV in the second, and that gain is counted. One that runs out of steps may have up to 50 meV left. The size correction (after Kumagai and Oba) uses a static permittivity of 42. Of three sites it is on the one that is lowest at a charge of +1, by 0.11 and 0.15 eV in PBEsol. Its other charges were started only there, and on another site its levels may differ.", "Only the nearest neighbours are listed, so longer bonds may be left out.", "In such a compound of Bi and Ti, HSE06's gap may be too wide as well as too narrow, and the levels' depths err with it.", "The remaining notes are on the crystal's structure and ground state.", "With spin–orbit coupling a gap in r²SCAN is usually too narrow, so it needn't be nearer the real one than the gap without."], "caution": "The crystal's structure or ground state is in some doubt; see the notes after the results.", "structure": {"cell": {"a": 10.216}, "sites": [["Bi", "24f", 0.0159, 0.1769, 0.3189], ["Ti", "2a", 0, 0, 0], ["O", "8c", 0.1932, 0.1932, 0.1932], ["O", "8c", 0.3967, 0.3967, 0.3967], ["O", "24f", 0.0125, 0.3667, 0.7479]], "relaxed_in": "r²SCAN", "starting_structure": "a calculated one from the Materials Project"}, "values": {"host_band_gap_eV": 3.53, "stable_charges": [1, -1], "transition_levels": [{"charges": "+1/-1", "above_valence_band_eV": 3.36, "below_conduction_band_eV": 0.16}]}, "ground_state": {"method": "r²SCAN", "program": "our DFT code", "energy_above_hull_meV_per_atom": 0, "magnetic_order": "none"}, "notes_on_the_results": {"notes": ["VASP then ran HSE06 on two of the defect's structures and on the perfect cell, with the atoms held. Those are the states that were stable in r²SCAN or might become so, and the hybrid hasn't tested any other charge. The valence-band top is the perfect cell's highest level, moved by r²SCAN's step from its k-point to the true top, and the gap of 3.5 eV is HSE06's by our DFT code. These values leave out spin–orbit coupling, which narrows the ground state's gap by 0.29 eV.", "As the Fermi level rises through the gap, the defect's charge goes from +1 to −1. (+1/−1) lies 3.36 eV above the valence-band top and 0.16 eV below the conduction-band bottom. It takes more than one electron at once (negative U), and there the charge 0 lies 0.16 eV higher by a hydrogen-like estimate.", "Counting from the valence-band top, the study from r²SCAN's energies, in the same gap, has (+1/−1) at 3.31 eV.", "At a charge of +1, it has 3 Bi at 2.45 Å and 3 O at 2.83 Å, where O had 3 Bi at 2.23 Å and 3 O at 2.81 Å. At a charge of −1, it has 7 O at 2.54 to 3.05 Å and 6 Bi at 2.63 to 2.72 Å, where O had 3 Bi at 2.23 Å and 3 O at 2.81 Å, and lies 1.3 Å off the site.", "The remaining notes are on the crystal's structure and ground state.", "The ground state's band edges weren't searched for again with spin–orbit coupling, so its gap with that may be too wide.", "Without spin–orbit coupling, a wide gap in r²SCAN of an oxide of Bi is typically within about 10% of the measured edge of absorption."]}, "run_times": {"this_property": ["Our DFT code, r²SCAN single point (33 atoms, 5×5×5 k-mesh): 18 s on 16 vCPUs (AMD EPYC).", "Our DFT code, HSE06 single point with band energies (33 atoms, 3×3×3 k-mesh, bands at 2 k-points): 2.4 min on 16 vCPUs (AMD EPYC).", "Our DFT code, r²SCAN single point with band energies (33 atoms, 32 k-points, bands at 4 k-points): 29 s on 4 vCPUs (AMD EPYC).", "Our DFT code, r²SCAN DFPT Γ-point phonons, permittivity and Born charges with their ground state (33 atoms, 3×3×3 k-mesh, further k-points of its own for the field's response): 3.2 min on 16 vCPUs (AMD EPYC).", "pydefect, finite-size charge corrections, 17 runs: 2 to 4 s each on 4 vCPUs (AMD EPYC), summing to 49 s.", "Its runs, timed or not, include those on the perfect crystal, and the semilocal search for the defect's structures."]}}